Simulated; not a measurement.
{"formula": "Ca3SeO6", "space_group": "P2_1/c", "property": "band gap under pressure", "method": {"name": "r²SCAN, from cells of slightly less and more volume with the shape and atoms relaxed, at 0 K", "program": "dft", "known_error": "In our tests of r²SCAN on nine mostly stiff crystals without moments, the gap's dE/d ln V was on average 1.0 eV from the measured one and its dE/dP 7 meV per GPa, though a soft crystal's error per GPa can be many times that."}, "notes": ["The remaining notes are on the crystal's structure and ground state.", "The gap in r²SCAN is typically 20 to 30% too narrow, by our tests."], "values": {"gap_slope_with_pressure_meV_per_GPa": 36.4, "gap_slope_with_log_volume_eV": -4.88, "least_direct_gap_slope_with_log_volume_eV": -5.01, "hydrostatic_bulk_modulus_GPa": 134}, "structure": {"cell": {"a": 5.455, "b": 5.657, "c": 9.547, "beta": 125.02}, "sites": [["Ca", "2a", 0, 0, 0], ["Ca", "4e", 0.2328, 0.0532, 0.7474], ["Se", "2d", 0.5, 0, 0.5], ["O", "4e", 0.1885, 0.1764, 0.4562], ["O", "4e", 0.2712, 0.736, 0.4404], ["O", "4e", 0.3786, 0.0405, 0.2814]], "relaxed_in": "r²SCAN", "starting_structure": "a guess, made by putting other elements into another crystal's structure, and relaxing or resizing it with learned potentials"}, "ground_state": {"method": "r²SCAN", "program": "dft", "energy_above_hull_meV_per_atom": 9, "band_gap_eV": 3.49, "magnetic_order": "none"}, "notes_on_the_results": {"notes": ["With 2% less and more volume (steps of 0.02 in ln V), and the shape and atoms relaxed, the pressure changes by +2.80 and −2.56 GPa, which is a bulk modulus of 134 GPa. Each 1% of volume changes a by 0.32%, b by 0.32% and c by 0.36%, and the angles too.", "The r²SCAN gap changes by +98 meV when squeezed and by −97 meV when stretched, so dE/d ln V is −4.88 eV and dE/dP is 36.4 meV per GPa.", "The least direct gap changes by +101 meV when squeezed and by −100 meV when stretched, so its dE/d ln V is −5.01 eV and its dE/dP is 37.4 meV per GPa."]}, "run_times": {"this_property": ["r²SCAN relaxation in a fixed cell, 7 runs (20 atoms, 160 k-points): from 9 s (1 step) to 23 s (4 steps) on 16 vCPUs (AMD EPYC), summing to 2.0 min.", "r²SCAN single point with band energies, 3 runs (20 atoms, 36 k-points): from 7 s (bands at 47 k-points) to 11 s (bands at 58 k-points) on 16 vCPUs (AMD EPYC), summing to 26 s.", "Together these used 38 vCPU-minutes."]}}